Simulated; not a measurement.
{"formula": "SmIrIn2", "space_group": "Cmcm", "property": "plasma frequency and Fermi velocity", "method": {"name": "r²SCAN", "program": "Our DFT code and BoltzTraP2 26.3.1", "known_error": "In our tests on 28 metals, its plasma frequencies missed the measured ones by 13% in the median and were mostly too high, most of all in the magnets Fe and FeSn, at 1.7 and 2.6 times the measured."}, "notes": ["BoltzTraP2 interpolated the bands from 505 irreducible k-points. The sums over the Fermi surface are at 300 K, without spin–orbit coupling. The plasma frequency is Drude's, unscreened. All electrons are taken to have one mean free path λ, which isn't calculated. Correlations that make electrons heavier are left out.", "The remaining notes are on the crystal's structure and ground state.", "Sm is calculated as trivalent, with its 4f electrons held in the core, so their moment and levels are left out. Its PAW file is pslibrary's, regenerated with an added f projector that was set by agreement with VASP.", "The ground state's values with spin–orbit coupling are our DFT code's without it, plus the changes that VASP finds in r²SCAN, since our DFT code can't add it with our PAW files that hold 4f electrons in the core."], "structure": {"cell": {"a": 4.361, "b": 10.303, "c": 7.958}, "sites": [["Sm", "4c", 0, 0.0701, 0.25], ["Ir", "4c", 0, 0.7806, 0.25], ["In", "8f", 0, 0.3552, 0.0513]], "relaxed_in": "r²SCAN", "starting_structure": "a calculated one from the Materials Project"}, "values": {"plasma_frequency_eV": 4.06, "rms_fermi_velocity_1e5_m_per_s": 4.94, "resistivity_times_mean_free_path_1e-16_ohm_m2": 15.7, "lowest_plasma_frequency_eV": 3.64, "highest_plasma_frequency_eV": 4.37, "resistivity_times_mean_free_path_along_best_axis_1e-16_ohm_m2": 13.1, "resistivity_times_mean_free_path_along_worst_axis_1e-16_ohm_m2": 18.4}, "ground_state": {"method": "r²SCAN", "program": "our DFT code", "energy_above_hull_meV_per_atom": 0, "magnetic_order_without_4f_moments": "none"}, "notes_on_the_results": {"notes": ["The plasma frequency is 4.37 eV along c, 4.13 along a and 3.64 along b, with a root mean square of 4.06. On their own k-mesh, these sums have 0.58 states per eV and atom at the Fermi level.", "The resistivity times λ is 13.1 × 10⁻¹⁶ Ω m² along c, 16.5 along a and 18.4 along b, with a harmonic mean of 15.7."]}, "run_times": {"this_property": ["Our DFT code, r²SCAN single point with band energies (8 atoms, 240 k-points, bands at 90 k-points): 23 s on 4 vCPUs (AMD EPYC).", "Our DFT code, r²SCAN single point with band energies, 4 runs (8 atoms, 240 k-points): from 11 s (bands at 228 k-points) to 19 s (bands at 505 k-points) on 16 vCPUs (AMD EPYC), summing to 58 s.", "BoltzTraP2, band interpolation and Boltzmann transport, 3 runs (8 atoms, 5 bands): from 4 s (90 irreducible k-points) to 6 s (505 irreducible k-points) on 4 vCPUs (AMD EPYC), summing to 16 s.", "Together these used 18 vCPU-minutes."]}}